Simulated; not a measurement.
{"formula": "VW4Mo3", "space_group": "Immm", "property": "relaxed structure and formation energy", "method": {"name": "r²SCAN", "program": "dft", "known_error": "On alloys and other crystals with few anions or none in our tests, it missed measured formation enthalpies by 0.05 eV per atom and volumes by 1.5% on average. Its competing phases and elements may have used any of our builds. Put on one zero, their energies agreed within 0.13 meV per atom in nine of ten, but about one magnetic run in fifty ended in another state."}, "notes": ["A learned potential took the relaxation's first steps, and DFT finished it. No distortion of lower symmetry was looked for, except any that an order of spins or orbitals brings, so the crystal may be unstable against one.", "The values with spin–orbit coupling rest on a further run, with no atom moved. All the others leave it out.", "The hull is built from a list of measured and predicted phases of these elements, in the same method. Most of those were relaxed by a learned potential and then loosely by DFT, which in a few left the potential's cell as it was.", "In our tests the cohesive energies of 22 transition metals missed by 0.4 eV per atom on average, and a compound carries its elements' errors in proportion.", "The states at the Fermi level are averaged over about 0.1 eV.", "A label such as W1 counts that element's sites, in the structure's order.", "The formation energy is relative to bcc V, bcc W and bcc Mo.", "Our list of phases has no other structure of this formula, so none was compared."], "values": {"formation_energy_eV_per_atom": -0.056, "energy_above_hull_meV_per_atom": 6, "cohesive_energy_eV_per_atom": 6.74, "band_gap_eV": 0.0, "states_at_fermi_level_per_eV_per_atom": 0.43, "unenhanced_sommerfeld_coefficient_mJ_per_K2_per_mol_of_atoms": 1.01, "density_g_per_cm3": 14.42, "volume_Å3_per_atom": 15.46, "magnetic_order": "none", "formation_energy_with_spin_orbit_eV_per_atom": -0.048, "band_gap_with_spin_orbit_eV": 0.0, "states_at_fermi_level_with_spin_orbit_per_eV_per_atom": 0.41, "dimensions_of_bonding": 3, "is_polar": false, "nearest_neighbours_Å": {"V–Mo": 2.71, "V–W": 2.71, "W–Mo": 2.71}, "neighbours": {"V": "6 W (4 at 2.71 and 2 at 3.13 Å) and 8 Mo (4 at 2.71 and 4 at 3.14 Å)", "W1": "5 Mo (2 at 2.72, 2 at 2.74 and 1 at 3.15 Å), 8 W (2 at 2.72, 2 at 2.74 and 4 at 3.14 Å) and 1 V at 3.13 Å", "W2": "7 Mo (2 at 2.71, 4 at 3.14 and 1 at 3.18 Å), 2 V at 2.71 Å and 5 W (2 at 2.72, 2 at 2.74 and 1 at 3.10 Å)", "Mo1": "6 W (4 at 2.71 and 2 at 3.15 Å), 4 Mo at 2.71 Å and 4 V at 3.14 Å", "Mo2": "2 V at 2.71 Å, 3 Mo (2 at 2.71 and 1 at 3.10 Å) and 9 W (4 at 2.72 to 2.74 and 5 at 3.14 to 3.18 Å)"}, "lowest_mixture_of_other_formulas": [{"formula": "VW5Mo6", "space_group": "Immm", "share_of_atoms": 0.543, "formation_energy_eV_per_atom": -0.048, "structure_is_from": "Alexandria"}, {"formula": "V2W3Mo4", "space_group": "P-3m1", "share_of_atoms": 0.233, "formation_energy_eV_per_atom": -0.103, "structure_is_by_analogy": true}, {"formula": "VW7", "space_group": "P4/mmm", "share_of_atoms": 0.224, "formation_energy_eV_per_atom": -0.056, "structure_is_from": "OQMD"}], "energy_above_that_mixture_meV_per_atom": 6}, "structure": {"cell": {"a": 4.438, "b": 4.439, "c": 12.558}, "sites": [["V", "2a", 0, 0, 0], ["W", "4i", 0, 0, 0.2489], ["W", "4j", 0.5, 0, 0.3768], ["Mo", "2c", 0.5, 0.5, 0], ["Mo", "4j", 0.5, 0, 0.1236]], "relaxed_in": "r²SCAN", "before_relaxation": {"source": "a calculated one from the Alexandria database", "space_group": "Immm", "cell": {"a": 4.464, "b": 4.468, "c": 12.6}, "sites": [["V", "2a", 0, 0, 0], ["W", "4i", 0, 0, 0.2488], ["W", "4j", 0.5, 0, 0.3769], ["Mo", "2c", 0.5, 0.5, 0], ["Mo", "4j", 0.5, 0, 0.1235]]}}, "notes_on_the_results": {"notes": ["The relaxed crystal is itself among the listed phases, one from Alexandria.", "No lower state came from starting with parallel or opposed spins."]}, "run_times": {"relaxation_and_ground_state": ["The learned potential PET-OMat, first guess at the structure, which DFT may not use (8 atoms): 16 s on 4 vCPUs (Intel Xeon).", "r²SCAN single point, 7 runs (8 atoms): from 9 s (75 k-points, spin-polarised) to 19 s (768 k-points) on 4 vCPUs (AMD EPYC), summing to 95 s.", "r²SCAN single point, 4 runs (16 atoms, spin-polarised, light settings): from 13 s (128 k-points) to 17 s (144 k-points) on 16 vCPUs (AMD EPYC), summing to 60 s.", "r²SCAN relaxation (8 atoms, 288 k-points, 5 steps): 7 s on 16 vCPUs (AMD EPYC).", "r²SCAN single point with band energies (8 atoms, 392 k-points, bands at 299 k-points): 10 s on 16 vCPUs (AMD EPYC).", "r²SCAN single point with density of states (8 atoms, 147 k-points, 1,176-point k-mesh for the density of states): 16 s on 4 vCPUs (AMD EPYC).", "r²SCAN+SOC single point with density of states (8 atoms, 147 k-points, 1,176-point k-mesh for the density of states): 19 s on 16 vCPUs (AMD EPYC).", "Together these used 34 vCPU-minutes."]}}